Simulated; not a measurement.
{"formula": "Ti3V5O16", "space_group": "Cm", "property": "infrared spectrum", "method": {"name": "r²SCAN+U (U = 1.4 eV on Ti and 1 eV on V), from the harmonic vibrations at Γ and the Born charges, with those charges from Berry phases, and with the electronic permittivity in HSE06", "program": "dft", "known_error": "In our tests of r²SCAN on 200 measured infrared and Raman lines of 41 crystals, half of the frequencies were within 1.6% and nine in ten within 7%, soft ones worst, but no intensity was compared with a measurement; none of those tests was on a magnet."}, "notes": ["In our tests HSE06's electronic permittivity was 5% below the measured one in MnO, and 7 to 25% below PBEsol+U's in four oxides.", "By symmetry, the optical modes are 40A′ + 29A″, seen in both Raman and infrared spectra.", "Only a few kinds of bond are examined in naming a mode's motion, so it may also stretch others.", "The lines are at their harmonic, transverse frequencies, and a negative one is imaginary. Stability away from Γ wasn't calculated. Intensities are areas, averaged over directions and for a mole of the formula as it's written. A relative one has the largest as 100. Brackets give the direction of the field that is absorbed. Only the main shares of the kinetic energy are given.", "The remaining notes are on the crystal's structure and ground state.", "r²SCAN+U can choose the wrong magnetic order, or give one to a crystal that really has none.", "A U can give moments to a compound with one d electron that really has none, as it does the metal SrVO₃, and VO₂, whose ions really pair."], "caution": "Some of these results are doubtful; see the notes after them.", "structure": {"cell": {"a": 10.065, "b": 5.903, "c": 8.844, "beta": 90.06}, "sites": [["Ti", "2a", 0, 0, 0], ["Ti", "4b", 0.0727, 0.2489, 0.4904], ["V", "2a", 0.3281, 0, 0.4883], ["V", "2a", 0.4974, 0, 0.2101], ["V", "2a", 0.8193, 0, 0.7108], ["V", "4b", 0.2522, 0.2495, 0.9837], ["O", "2a", 0.1586, 0, 0.3869], ["O", "2a", 0.1657, 0, 0.8862], ["O", "2a", 0.3439, 0, 0.095], ["O", "2a", 0.4938, 0, 0.603], ["O", "2a", 0.6345, 0, 0.3569], ["O", "2a", 0.6857, 0, 0.8599], ["O", "2a", 0.8321, 0, 0.1004], ["O", "2a", 0.989, 0, 0.5984], ["O", "4b", 0.0855, 0.2564, 0.0951], ["O", "4b", 0.2491, 0.2583, 0.5955], ["O", "4b", 0.398, 0.2876, 0.8613], ["O", "4b", 0.4197, 0.2086, 0.3596]], "relaxed_in": "r²SCAN+U (U = 1.4 eV on Ti and 1 eV on V)", "starting_structure": "a calculated one from the Alexandria database"}, "values": {"infrared_active_lines": 69, "strongest_line_cm-1": null, "as_calculated_for_the_unstable_structure": {"strongest_line_cm-1": 205, "its_intensity_km_per_mol": 4828, "total_intensity_km_per_mol": 43493, "highest_polar_longitudinal_frequency_cm-1": 787, "lines": [{"frequency_cm-1": -307, "symmetry": "A″ (∥ b)", "relative_intensity": 66, "raman_active": true, "kinetic_energy": "O 72%, V 16%", "motion": "stretches V–O"}, {"frequency_cm-1": -80, "symmetry": "A″ (∥ b)", "relative_intensity": 9, "raman_active": true, "kinetic_energy": "V 76%, Ti 17%"}, {"frequency_cm-1": 55, "symmetry": "A″ (∥ b)", "relative_intensity": 0, "raman_active": true, "kinetic_energy": "Ti 54%, V 39%"}, {"frequency_cm-1": 66, "symmetry": "A′ (⊥ b)", "relative_intensity": 7, "raman_active": true, "kinetic_energy": "Ti 52%, V 38%"}, {"frequency_cm-1": 78, "symmetry": "A′ (⊥ b)", "relative_intensity": 14, "raman_active": true, "kinetic_energy": "V 56%, Ti 33%"}, {"frequency_cm-1": 87, "symmetry": "A″ (∥ b)", "relative_intensity": 0, "raman_active": true, "kinetic_energy": "Ti 64%, V 24%"}, {"frequency_cm-1": 107, "symmetry": "A″ (∥ b)", "relative_intensity": 8, "raman_active": true, "kinetic_energy": "Ti 73%, V 22%"}, {"frequency_cm-1": 125, "symmetry": "A′ (⊥ b)", "relative_intensity": 4, "raman_active": true, "kinetic_energy": "V 56%, Ti 39%"}, {"frequency_cm-1": 139, "symmetry": "A″ (∥ b)", "relative_intensity": 0, "raman_active": true, "kinetic_energy": "V 65%, O 22%"}, {"frequency_cm-1": 167, "symmetry": "A′ (⊥ b)", "relative_intensity": 11, "raman_active": true, "kinetic_energy": "V 61%, Ti 25%"}, {"frequency_cm-1": 172, "symmetry": "A″ (∥ b)", "relative_intensity": 0, "raman_active": true, "kinetic_energy": "V 76%"}, {"frequency_cm-1": 194, "symmetry": "A′ (⊥ b)", "relative_intensity": 22, "raman_active": true, "kinetic_energy": "V 44%, O 32%, Ti 23%"}, {"frequency_cm-1": 203, "symmetry": "A′ (⊥ b)", "relative_intensity": 34, "raman_active": true, "kinetic_energy": "V 45%, O 31%, Ti 24%"}, {"frequency_cm-1": 205, "symmetry": "A″ (∥ b)", "relative_intensity": 100, "raman_active": true, "kinetic_energy": "O 35%, Ti 34%, V 31%"}, {"frequency_cm-1": 227, "symmetry": "A′ (⊥ b)", "relative_intensity": 74, "raman_active": true, "kinetic_energy": "O 58%, V 31%"}, {"frequency_cm-1": 238, "symmetry": "A″ (∥ b)", "relative_intensity": 1, "raman_active": true, "kinetic_energy": "O 85%"}, {"frequency_cm-1": 245, "symmetry": "A′ (⊥ b)", "relative_intensity": 75, "raman_active": true, "kinetic_energy": "O 66%, V 27%"}, {"frequency_cm-1": 266, "symmetry": "A″ (∥ b)", "relative_intensity": 36, "raman_active": true, "kinetic_energy": "O 87%"}, {"frequency_cm-1": 275, "symmetry": "A″ (∥ b)", "relative_intensity": 0, "raman_active": true, "kinetic_energy": "O 83%"}, {"frequency_cm-1": 281, "symmetry": "A′ (⊥ b)", "relative_intensity": 6, "raman_active": true, "kinetic_energy": "O 78%"}, {"frequency_cm-1": 283, "symmetry": "A″ (∥ b)", "relative_intensity": 0, "raman_active": true, "kinetic_energy": "O 89%", "motion": "stretches V–O"}, {"frequency_cm-1": 300, "symmetry": "A′ (⊥ b)", "relative_intensity": 2, "raman_active": true, "kinetic_energy": "O 62%, V 23%"}, {"frequency_cm-1": 318, "symmetry": "A″ (∥ b)", "relative_intensity": 21, "raman_active": true, "kinetic_energy": "O 72%, V 22%"}, {"frequency_cm-1": 319, "symmetry": "A′ (⊥ b)", "relative_intensity": 78, "raman_active": true, "kinetic_energy": "V 55%, O 40%"}, {"frequency_cm-1": 320, "symmetry": "A″ (∥ b)", "relative_intensity": 29, "raman_active": true, "kinetic_energy": "O 91%", "motion": "stretches V–O and Ti–O"}, {"frequency_cm-1": 324, "symmetry": "A′ (⊥ b)", "relative_intensity": 62, "raman_active": true, "kinetic_energy": "O 49%, V 44%"}, {"frequency_cm-1": 343, "symmetry": "A′ (⊥ b)", "relative_intensity": 8, "raman_active": true, "kinetic_energy": "O 89%"}, {"frequency_cm-1": 350, "symmetry": "A″ (∥ b)", "relative_intensity": 11, "raman_active": true, "kinetic_energy": "O 92%", "motion": "stretches V–O"}, {"frequency_cm-1": 353, "symmetry": "A″ (∥ b)", "relative_intensity": 0, "raman_active": true, "kinetic_energy": "O 41%, V 37%, Ti 22%"}, {"frequency_cm-1": 354, "symmetry": "A′ (⊥ b)", "relative_intensity": 16, "raman_active": true, "kinetic_energy": "O 80%"}, {"frequency_cm-1": 354, "symmetry": "A′ (⊥ b)", "relative_intensity": 14, "raman_active": true, "kinetic_energy": "O 71%, V 18%"}, {"frequency_cm-1": 369, "symmetry": "A″ (∥ b)", "relative_intensity": 11, "raman_active": true, "kinetic_energy": "O 90%", "motion": "stretches Ti–O and V–O"}, {"frequency_cm-1": 371, "symmetry": "A′ (⊥ b)", "relative_intensity": 6, "raman_active": true, "kinetic_energy": "O 63%, V 21%, Ti 16%"}, {"frequency_cm-1": 382, "symmetry": "A′ (⊥ b)", "relative_intensity": 1, "raman_active": true, "kinetic_energy": "O 72%, V 22%"}, {"frequency_cm-1": 384, "symmetry": "A″ (∥ b)", "relative_intensity": 8, "raman_active": true, "kinetic_energy": "O 87%"}, {"frequency_cm-1": 405, "symmetry": "A′ (⊥ b)", "relative_intensity": 0, "raman_active": true, "kinetic_energy": "O 80%"}, {"frequency_cm-1": 410, "symmetry": "A″ (∥ b)", "relative_intensity": 0, "raman_active": true, "kinetic_energy": "O 69%, V 19%"}, {"frequency_cm-1": 421, "symmetry": "A″ (∥ b)", "relative_intensity": 3, "raman_active": true, "kinetic_energy": "O 85%"}, {"frequency_cm-1": 427, "symmetry": "A′ (⊥ b)", "relative_intensity": 25, "raman_active": true, "kinetic_energy": "O 69%, V 23%"}, {"frequency_cm-1": 453, "symmetry": "A″ (∥ b)", "relative_intensity": 8, "raman_active": true, "kinetic_energy": "O 93%", "motion": "stretches Ti–O"}, {"frequency_cm-1": 454, "symmetry": "A′ (⊥ b)", "relative_intensity": 12, "raman_active": true, "kinetic_energy": "O 81%"}, {"frequency_cm-1": 468, "symmetry": "A′ (⊥ b)", "relative_intensity": 32, "raman_active": true, "kinetic_energy": "O 94%", "motion": "stretches V–O"}, {"frequency_cm-1": 470, "symmetry": "A″ (∥ b)", "relative_intensity": 19, "raman_active": true, "kinetic_energy": "O 87%", "motion": "stretches V–O"}, {"frequency_cm-1": 478, "symmetry": "A′ (⊥ b)", "relative_intensity": 0, "raman_active": true, "kinetic_energy": "O 85%"}, {"frequency_cm-1": 483, "symmetry": "A″ (∥ b)", "relative_intensity": 0, "raman_active": true, "kinetic_energy": "O 97%"}, {"frequency_cm-1": 488, "symmetry": "A′ (⊥ b)", "relative_intensity": 8, "raman_active": true, "kinetic_energy": "O 85%"}, {"frequency_cm-1": 491, "symmetry": "A′ (⊥ b)", "relative_intensity": 12, "raman_active": true, "kinetic_energy": "O 92%", "motion": "stretches V–O"}, {"frequency_cm-1": 496, "symmetry": "A′ (⊥ b)", "relative_intensity": 1, "raman_active": true, "kinetic_energy": "O 94%", "motion": "stretches Ti–O"}, {"frequency_cm-1": 498, "symmetry": "A″ (∥ b)", "relative_intensity": 0, "raman_active": true, "kinetic_energy": "O 97%", "motion": "stretches V–O"}, {"frequency_cm-1": 504, "symmetry": "A′ (⊥ b)", "relative_intensity": 3, "raman_active": true, "kinetic_energy": "O 93%", "motion": "stretches V–O"}, {"frequency_cm-1": 509, "symmetry": "A″ (∥ b)", "relative_intensity": 2, "raman_active": true, "kinetic_energy": "O 94%", "motion": "stretches V–O"}, {"frequency_cm-1": 517, "symmetry": "A′ (⊥ b)", "relative_intensity": 0, "raman_active": true, "kinetic_energy": "O 83%"}, {"frequency_cm-1": 532, "symmetry": "A′ (⊥ b)", "relative_intensity": 0, "raman_active": true, "kinetic_energy": "O 70%, V 17%"}, {"frequency_cm-1": 542, "symmetry": "A′ (⊥ b)", "relative_intensity": 7, "raman_active": true, "kinetic_energy": "O 83%", "motion": "stretches V–O and Ti–O"}, {"frequency_cm-1": 547, "symmetry": "A′ (⊥ b)", "relative_intensity": 2, "raman_active": true, "kinetic_energy": "O 71%, V 21%"}, {"frequency_cm-1": 556, "symmetry": "A″ (∥ b)", "relative_intensity": 2, "raman_active": true, "kinetic_energy": "O 80%", "motion": "stretches V–O and Ti–O"}, {"frequency_cm-1": 577, "symmetry": "A′ (⊥ b)", "relative_intensity": 9, "raman_active": true, "kinetic_energy": "O 63%, V 22%", "motion": "stretches V–O"}, {"frequency_cm-1": 584, "symmetry": "A″ (∥ b)", "relative_intensity": 2, "raman_active": true, "kinetic_energy": "O 73%, V 17%", "motion": "stretches V–O"}, {"frequency_cm-1": 610, "symmetry": "A′ (⊥ b)", "relative_intensity": 1, "raman_active": true, "kinetic_energy": "O 61%, V 22%, Ti 17%", "motion": "stretches V–O and Ti–O"}, {"frequency_cm-1": 631, "symmetry": "A′ (⊥ b)", "relative_intensity": 0, "raman_active": true, "kinetic_energy": "O 57%, Ti 26%, V 17%", "motion": "stretches Ti–O and V–O"}, {"frequency_cm-1": 638, "symmetry": "A′ (⊥ b)", "relative_intensity": 0, "raman_active": true, "kinetic_energy": "O 87%", "motion": "stretches V–O"}, {"frequency_cm-1": 646, "symmetry": "A′ (⊥ b)", "relative_intensity": 0, "raman_active": true, "kinetic_energy": "O 97%", "motion": "stretches V–O"}, {"frequency_cm-1": 648, "symmetry": "A″ (∥ b)", "relative_intensity": 0, "raman_active": true, "kinetic_energy": "O 98%", "motion": "stretches V–O"}, {"frequency_cm-1": 655, "symmetry": "A′ (⊥ b)", "relative_intensity": 0, "raman_active": true, "kinetic_energy": "O 82%", "motion": "stretches V–O"}, {"frequency_cm-1": 656, "symmetry": "A″ (∥ b)", "relative_intensity": 0, "raman_active": true, "kinetic_energy": "O 98%", "motion": "stretches Ti–O"}, {"frequency_cm-1": 661, "symmetry": "A′ (⊥ b)", "relative_intensity": 0, "raman_active": true, "kinetic_energy": "O 94%", "motion": "stretches Ti–O and V–O"}, {"frequency_cm-1": 679, "symmetry": "A′ (⊥ b)", "relative_intensity": 5, "raman_active": true, "kinetic_energy": "O 85%", "motion": "stretches V–O"}, {"frequency_cm-1": 707, "symmetry": "A′ (⊥ b)", "relative_intensity": 3, "raman_active": true, "kinetic_energy": "O 98%", "motion": "stretches V–O"}, {"frequency_cm-1": 724, "symmetry": "A′ (⊥ b)", "relative_intensity": 0, "raman_active": true, "kinetic_energy": "O 88%", "motion": "stretches V–O"}]}}, "ground_state": {"method": "r²SCAN+U", "program": "dft", "energy_above_hull_meV_per_atom": 124, "magnetic_order": "ferromagnetic"}, "notes_on_the_results": {"notes": ["No line or strength counts as a value, since the structure is unstable.", "The Born charges, as means over directions and each element's atoms, are 5.46 for Ti, 5.47 for V and −2.73 for O. A line's dipole needn't follow from the mean Born charges, since their principal values run from 2.69 to 8.29 for Ti, from 3.12 to 8.55 for V and from −6.43 to −0.90 for O.", "An imaginary frequency means that in r²SCAN+U the crystal would distort along that vibration. Moving the atoms along the vibration at 307i cm⁻¹ would lower the space group to P1.", "The remaining notes are on the crystal's structure and ground state.", "Started from a learned potential's guess instead, DFT relaxes the crystal into another form, with space group P1 and 11.05 Å³ per atom, which is 6 meV per atom lower, and which the energy above the hull doesn't count."]}, "run_times": {"this_property": ["r²SCAN+U finite-difference Γ-point phonons with their ground state (24 atoms, 180 k-points, spin-polarised): 97 min on 16 vCPUs (Intel Xeon).", "r²SCAN+U single point with Berry-phase polarisation, 85 runs (24 atoms, 245 k-points, spin-polarised): 26 s to 3.7 min each on 16 vCPUs, summing to 2.9 h.", "HSE06 single point (24 atoms, 36 k-points, spin-polarised): 13 min on 16 vCPUs (Intel Xeon).", "HSE06 DFPT permittivity and Born charges with their ground state (24 atoms, 36 k-points, further k-points of its own for the field's response, spin-polarised): 8.6 min on 32 vCPUs (Intel Xeon).", "Together these used 80 vCPU-hours."]}}